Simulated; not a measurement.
{"formula": "K2PtAs2", "space_group": "Cmcm", "property": "Seebeck coefficient against doping and temperature", "of": {"carriers": "holes"}, "method": {"name": "Boltzmann equation at a constant relaxation time, on HSE06's bands with spin–orbit coupling, as our own script fitted them to its levels and r²SCAN's", "program": "The DFT code and BoltzTraP2 26.3.1", "known_error": "In our tests on 16 doped crystals with gaps under 1 eV in r²SCAN, it missed 66 measured coefficients by 20 μV/K in the median, and nine in ten by under 70."}, "notes": ["BoltzTraP2 interpolated the bands from 615 k-points that symmetry leaves distinct, and misses further points near the edges by about 1 meV.", "Each mass is that of one parabolic band with as many holes and the same conductivity or Seebeck coefficient. Those are of the holes alone, and count the undoped crystal's own among them.", "While one sign of carrier conducts, the coefficient depends on how the relaxation time changes with energy, and not on its length. The second set of values has scattering in proportion to the density of states, which in doped crystals missed measurements by more, nearly always falling short, and sometimes had the wrong sign.", "The highest power factor is sought among the dopings of 10¹⁷ to 10²¹ per cm³ that give the coefficient the carriers' own sign, and leave the Fermi level within 0.5 eV of the gap.", "Doping only moves the Fermi level in the static crystal's bands, which is crude at 10²¹ per cm³. Phonon drag and polarons are left out, and whether the crystal can be so doped or so heated isn't calculated."], "caution": "Some of these results are doubtful; see the notes after them.", "structure": {"cell": {"a": 6.339, "b": 14.304, "c": 6.02}, "sites": [["K", "4c", 0, 0.203, 0.25], ["K", "4c", 0, 0.5806, 0.25], ["Pt", "4a", 0, 0, 0], ["As", "8g", 0.1913, 0.888, 0.25]], "relaxed_in": "r²SCAN+rVV10", "starting_structure": "a calculated one from the Materials Project"}, "values": {"net_doping_per_cm3": [1e+18, 1e+19, 1e+20, 1e+21], "seebeck_coefficient_microvolt_per_K": {"300 K": [626, 428, 229, 31], "600 K": [658, 470, 270, 57], "900 K": [112, 441, 288, 75]}, "seebeck_coefficient_with_scattering_by_density_of_states_microvolt_per_K": {"300 K": [632, 434, 242, 53], "600 K": [682, 495, 296, 81], "900 K": [238, 479, 314, 94]}, "seebeck_coefficient_by_axis_microvolt_per_K": {"a": {"300 K": [608, 409, 209, 10], "600 K": [-152, 430, 243, 44], "900 K": [-681, -623, 208, 110]}, "b": {"300 K": [582, 383, 184, 0], "600 K": [611, 423, 223, 24], "900 K": [4, 388, 248, 54]}, "c": {"300 K": [627, 429, 230, 31], "600 K": [668, 470, 270, 58], "900 K": [545, 482, 289, 75]}}, "conductivity_over_relaxation_time_1e18_per_ohm_m_s": {"300 K": [0.052, 0.52, 5.2, 48], "600 K": [0.051, 0.5, 5.0, 46], "900 K": [0.2, 0.52, 4.8, 43]}, "conductivity_over_relaxation_time_by_axis_1e18_per_ohm_m_s": {"a": {"300 K": [0.0012, 0.012, 0.12, 0.62], "600 K": [0.0018, 0.0097, 0.093, 0.61], "900 K": [0.2, 0.057, 0.086, 0.63]}, "b": {"300 K": [0.0029, 0.028, 0.26, 0.94], "600 K": [0.0019, 0.019, 0.18, 0.9], "900 K": [0.0067, 0.016, 0.14, 0.85]}, "c": {"300 K": [0.15, 1.5, 15, 140], "600 K": [0.15, 1.5, 15, 140], "900 K": [0.38, 1.5, 14, 130]}}, "undoped_seebeck_coefficient_microvolt_per_K": {"600 K": -69, "900 K": -28}, "undoped_seebeck_coefficient_with_scattering_by_density_of_states_microvolt_per_K": {"600 K": -63, "900 K": 111}, "undoped_seebeck_coefficient_by_axis_microvolt_per_K": {"a": {"600 K": -902, "900 K": -664}, "b": {"600 K": -120, "900 K": -133}, "c": {"600 K": 712, "900 K": 528}}, "undoped_conductivity_over_relaxation_time_1e18_per_ohm_m_s": {"600 K": 0.0077, "900 K": 0.19}, "undoped_conductivity_over_relaxation_time_by_axis_1e18_per_ohm_m_s": {"a": {"600 K": 0.011, "900 K": 0.26}, "b": {"600 K": 0.0003, "900 K": 0.0067}, "c": {"600 K": 0.012, "900 K": 0.3}}, "undoped_carriers_of_each_sign_per_cm3": {"600 K": 7.1e+16, "900 K": 1.9e+18}, "fermi_level_below_the_valence_band_top_eV": {"300 K": [-0.13, -0.07, -0.01, 0.15], "600 K": [-0.3, -0.18, -0.06, 0.16], "900 K": [-0.41, -0.3, -0.12, 0.16]}, "conductivity_mass_in_electron_masses": {"300 K": [0.54, 0.54, 0.54, 0.59], "600 K": [0.56, 0.56, 0.56, 0.62], "900 K": [0.58, 0.58, 0.59, 0.65]}, "seebeck_mass_in_electron_masses": {"300 K": [2.8, 2.8, 2.6, 1.0], "600 K": [1.9, 1.9, 1.9, 0.97], "900 K": [1.5, 1.5, 1.4, 0.86]}, "highest_power_factor_over_relaxation_time_1e10_W_per_m_K2_s": {"300 K": 29, "600 K": 44, "900 K": 51}, "doping_at_that_power_factor_per_cm3": {"300 K": 2e+20, "600 K": 3e+20, "900 K": 3e+20}, "seebeck_coefficient_at_that_power_factor_microvolt_per_K": {"300 K": 175, "600 K": 184, "900 K": 189}, "gap_of_these_bands_eV": 0.86}, "ground_state": {"method": "r²SCAN+rVV10", "program": "dft", "energy_above_hull_meV_per_atom": 8, "magnetic_order": "none"}, "notes_on_the_results": {"notes": ["The bands are r²SCAN's, corrected by a fit to HSE06's own levels at 50 k-points. Near the edges the fit misses a point that is left out of it by about 8 meV, on average.", "The bands have a gap of 0.86 eV, against a gap of 0.34 eV in r²SCAN with spin–orbit coupling.", "Within 0.3 eV of their top, the valence bands have maxima at the zone-boundary point k = (0, 1, 0) (one valley). Here k is in the reciprocal axes of the conventional cell. Near the conduction band's bottom the fit misses one of HSE06's own levels by 29 meV. Valleys with a barrier of under 15 meV between them count as one.", "The undoped crystal's own electrons and holes change the coefficient by 10 μV/K or more up to 10¹⁸ per cm³ at 600 K and up to 10¹⁹ at 900 K, and the second set's often at heavier doping and lower temperature too. Those values hang on the gap, and on giving electrons and holes the same relaxation time.", "The undoped values hang on the gap, and the coefficient above all on the assumption that electrons and holes have the same relaxation time. At 900 K the two sets disagree even in its sign, so the bands alone don't settle it. At 600 K they hold only for a perfect crystal, since a real one's defects can outnumber so few carriers. At 300 K the gap is too wide for the sums to give them.", "The values without an axis are for grains of all orientations side by side. It can conduct under 5% as well along a and along b as it does at best, so the coefficient there is of little use, and a few carriers of the other sign can set it.", "The remaining notes are on the crystal's structure and ground state.", "In r²SCAN+rVV10, a gap as narrow as this crystal's is often half the real one, or less."]}, "run_times": {"this_property": ["r²SCAN single point, 2 runs (10 atoms): 13 s (36 k-points) and 30 s (144 k-points) on 4 vCPUs (AMD EPYC).", "r²SCAN single point with band energies (10 atoms, 96 k-points, bands at 98 k-points): 10 s on 16 vCPUs (AMD EPYC).", "r²SCAN single point with band energies, 3 runs (10 atoms, 96 k-points): from 21 s (bands at 10 k-points) to 30 s (bands at 45 k-points) on 4 vCPUs (AMD EPYC), summing to 79 s.", "r²SCAN+SOC single point with band energies, 10 runs (10 atoms, 64 k-points): from 17 s (bands at 8 k-points) to 46 s (bands at 85 k-points) on 16 vCPUs (Intel Xeon), summing to 5.2 min.", "Gaussian-process model of a hybrid's correction to the bands, 4 runs: 1 to 2 s each on 4 vCPUs (AMD EPYC), summing to 6 s.", "HSE06+SOC single point with band energies, 4 runs (10 atoms, 3×3×3 k-mesh, light settings): from 73 s (bands at 9 k-points) to 2.2 min (bands at 12 k-points) on 32 vCPUs (Intel Xeon), summing to 6.8 min.", "BoltzTraP2, band interpolation and Boltzmann transport (10 atoms, 7 bands, 615 irreducible k-points): 12 s on 4 vCPUs (AMD EPYC).", "BoltzTraP2, band interpolation and search for valleys (10 atoms, 7 bands, 615 irreducible k-points): 10 s on 4 vCPUs (AMD EPYC).", "Together these used 5.3 vCPU-hours."]}}